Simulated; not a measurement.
{"formula": "C4H2Cl2O3", "space_group": "P-1", "property": "orbital make-up of the electronic states", "method": {"name": "r²SCAN+rVV10, with Löwdin's projections of the states", "program": "our DFT code", "known_error": "In our tests on 61 crystals, our DFT code and VASP agreed within 0.05 eV on a centre and 1 point on a share nine times in ten, but another choice of orbitals often changes a share by 10 to 60% of itself, and typically moves a centre by 0.1 eV, or by 0.3 for an early metal's d and 0.7 for a metal's p."}, "notes": ["Our DFT code projects the states on free atoms' orbitals, made orthogonal by Löwdin's method, and our own script averages over energy, so counts and shares are approximate.", "A shell's centre is the mean energy of the middle 80% of its filled states, over all its element's atoms, and its marks are the means around their 10% and 90% points. Its count includes its share of the bonds, so a formally empty shell has one too.", "What a shell has below the lowest energy that is counted, as in the 2s bands of N, O and F, is left out, so its count can be short.", "Energies are from the valence-band top, and states are counted down to −12 eV. A shell may have gaps between its marks, so its centre is a mean and needn't be a level. Weight in a distant band can pull a mark far out, and the centre too.", "The shares of the highest filled and the lowest empty state are means over any states that are degenerate with them. Those within 0.3 eV can differ, since a flatter band nearby can outweigh that state.", "The rest of the states lies in shells that aren't named, such as most elements' outer s, or in no orbital, as between the atoms.", "The remaining notes are on the crystal's structure and ground state.", "In a crystal of molecules, the gap in r²SCAN+rVV10 was typically 35 to 45% narrower than by G₀W₀ in our tests."], "values": {"filled_shells": {"C 2p": {"electrons_per_atom": 2.2, "centre_eV": -5.49, "lower_mark_eV": -9.2, "upper_mark_eV": -0.9}, "H 1s": {"electrons_per_atom": 0.5, "centre_eV": -5.46, "lower_mark_eV": -8.5, "upper_mark_eV": -1.2}, "O 2p": {"electrons_per_atom": 4.5, "centre_eV": -3.5, "lower_mark_eV": -8.0, "upper_mark_eV": -0.9}, "Cl 3p": {"electrons_per_atom": 5.0, "centre_eV": -3.04, "lower_mark_eV": -6.6, "upper_mark_eV": -0.8}}, "shares_within_0.3_eV_of_the_valence_band_top_percent": {"Cl 3p": 44, "C 2p": 40, "O 2p": 13, "H 1s": 1, "the rest": 2}, "shares_within_0.3_eV_of_the_conduction_band_bottom_percent": {"C 2p": 67, "O 2p": 17, "Cl 3p": 8, "H 1s": 2, "the rest": 6}, "shares_of_the_highest_filled_state_percent": {"Cl 3p": 45, "C 2p": 40, "O 2p": 12, "H 1s": 1, "the rest": 2}, "shares_of_the_lowest_empty_state_percent": {"C 2p": 66, "O 2p": 15, "Cl 3p": 8, "H 1s": 3, "the rest": 8}}, "structure": {"cell": {"a": 6.135, "b": 7.886, "c": 12.243, "alpha": 99.79, "beta": 103.57, "gamma": 89.95}, "sites": [["C", "2i", 0.0085, 0.449, 0.1411], ["C", "2i", 0, 0.4826, 0.7377], ["C", "2i", 0.1733, 0.3804, 0.736], ["C", "2i", 0.2102, 0.9506, 0.145], ["C", "2i", 0.2898, 0.3735, 0.8546], ["C", "2i", 0.3262, 0.0196, 0.2637], ["C", "2i", 0.5006, 0.1199, 0.2624], ["C", "2i", 0.4906, 0.8751, 0.8586], ["H", "2i", -0.0054, 0.7674, 0.96], ["H", "2i", 0.1565, 0.4983, 0.1193], ["H", "2i", 0.3427, 0.9361, 0.8805], ["H", "2i", 0.5068, 0.2883, 0.0406], ["O", "2i", 0.0179, 0.7261, 0.8832], ["O", "2i", 0.0459, 0.8537, 0.1107], ["O", "2i", 0.1845, 0.472, 0.9249], ["O", "2i", 0.3163, 0.0117, 0.075], ["O", "2i", 0.4539, 0.2942, 0.8887], ["O", "2i", 0.4833, 0.2874, 0.1173], ["Cl", "2i", 0.1907, 0.4651, 0.3733], ["Cl", "2i", 0.2389, 0.9708, 0.376], ["Cl", "2i", 0.2585, 0.2719, 0.623], ["Cl", "2i", 0.3077, 0.7713, 0.6261]], "relaxed_in": "r²SCAN+rVV10", "starting_structure": "a measured one from the Crystallography Open Database"}, "ground_state": {"method": "r²SCAN+rVV10", "program": "our DFT code", "energy_above_hull_meV_per_atom": 232, "magnetic_order": "none"}, "notes_on_the_results": {"notes": ["The remaining notes are on the crystal's structure and ground state.", "Its volume ends 6% smaller than in the measured structure from which it began. The calculation leaves out thermal and zero-point expansion."]}, "run_times": {"this_property": ["Our DFT code, r²SCAN+rVV10 single point with density of states (44 atoms, 60 k-points, 350-point k-mesh for the density of states): 96 s on 16 vCPUs (AMD EPYC)."]}}